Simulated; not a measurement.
{"formula": "Sc2O2Se", "space_group": "P6_3/mmc", "property": "lattice thermal conductivity", "of": {"temperature_K": 600}, "method": {"name": "the phonons' Boltzmann equation with three-phonon, four-phonon and isotope scattering, and wave-like tunnelling between branches, on forces from r²SCAN", "program": "The DFT code, phono3py 4.13 and FourPhonon 1.3, with our own scripts for the force constants", "known_error": "In our test of r²SCAN near 300 K on 44 crystals that are bonded in three dimensions, it lay typically 13% above single crystals' measured values and 50% above polycrystals', and one in ten was off by a factor of 2."}, "notes": ["The crystal is taken as perfectly ordered, and any mixing of its elements on one kind of site, as in a solid solution, would usually lower the conductivity, and greatly if their masses differ widely.", "The conductivity is a mean over directions, for the perfect lattice as it is at 0 K, whether or not that survives to this temperature.", "The force constants were fitted to the forces in 68 randomly displaced supercells, with Born charges found by perturbation theory with r²SCAN.", "The strongest bonds set the cubic forces' share, which says little of a loosely held atom.", "The carriers' medians are weighted by the heat that each mode carries, and that of the free path needn't be the product of the other two. These medians follow whichever modes still carry the heat, so more scattering can raise them.", "Branches are counted from the lowest at each wavevector.", "The phonons' mesh has 1,125 wavevectors, and a listed mode's share of the heat is that of all its equivalent wavevectors together. The modes nearest Γ also stand for the longer waves that the mesh misses, so their shares, and those of the lowest frequencies, depend on the mesh.", "Tunnelling between branches is in the conductivity, and is left out of the shares of the heat and of the medians.", "Wavevectors q are in the reciprocal axes of the conventional cell.", "The remaining notes are on the crystal's structure and ground state.", "The gap in r²SCAN is typically 20 to 30% too narrow, by our tests."], "structure": {"cell": {"a": 3.581, "c": 12.879}, "sites": [["Sc", "4f", "1/3", "2/3", 0.1022], ["O", "4f", "1/3", "2/3", 0.5633], ["Se", "2b", 0, 0, 0.25]], "relaxed_in": "r²SCAN", "starting_structure": "a calculated one, made by putting other elements into a structure from the Materials Project or the Crystallography Open Database and relaxing it with the learned potential PET-OMat"}, "values": {"conductivity_W_per_m_K": 6.3, "conductivity_by_axis_W_per_m_K": {"a": 6.4, "b": 6.4, "c": 6.2}, "isotopically_pure_conductivity_W_per_m_K": 6.4, "conductivity_in_100_nm_grains_W_per_m_K": 5.1, "conductivity_by_axis_within_one_100_nm_grain_W_per_m_K": {"a": 5.2, "b": 5.2, "c": 4.9}, "frequency_below_which_heat_is_carried_in_100_nm_grains_cm-1": {"50%": 125, "90%": 260}, "percent_of_heat_by_the_lowest_three_branches_in_100_nm_grains": 45, "lattice_thermal_diffusivity_mm2_per_s": 2.3, "isochoric_heat_capacity_MJ_per_m3_K": 2.75, "heat_carriers": {"median_free_path_nm": 12, "median_speed_km_per_s": 3.5, "median_lifetime_ps": 3.4, "percent_of_heat_capacity_that_carries_half_the_heat": 2.4}, "frequency_below_which_heat_is_carried_cm-1": {"50%": 111, "90%": 241}, "percent_of_heat_by_frequency_cm-1": {"0 to 50": 22, "50 to 100": 23, "100 to 150": 28, "150 to 200": 12, "200 to 250": 6, "250 to 300": 3, "300 to 350": 2, "over 350": 4}, "percent_of_heat_by_branch": {"1": 20, "2": 15, "3": 17, "4": 7, "5": 9, "6": 5, "7 to 30": 26}, "modes_that_carry_the_most_heat": [{"branch": 3, "at": "q = (1/15, 0, 0)", "equivalent_wavevectors": 6, "frequency_cm-1": 49, "speed_km_per_s": 6.7, "lifetime_ps": 18, "percent_of_heat": 4.2}, {"branch": 2, "at": "q = (1/15, 0, 1/5)", "equivalent_wavevectors": 12, "frequency_cm-1": 34, "speed_km_per_s": 3.9, "lifetime_ps": 26, "percent_of_heat": 3.2}, {"branch": 1, "at": "q = (1/15, 0, 0)", "equivalent_wavevectors": 6, "frequency_cm-1": 25, "speed_km_per_s": 3.5, "lifetime_ps": 45, "percent_of_heat": 2.8}, {"branch": 3, "at": "q = (1/15, 0, 1/5)", "equivalent_wavevectors": 12, "frequency_cm-1": 63, "speed_km_per_s": 7.0, "lifetime_ps": 6.5, "percent_of_heat": 2.6}, {"branch": 1, "at": "q = (1/15, 0, 1/5)", "equivalent_wavevectors": 12, "frequency_cm-1": 33, "speed_km_per_s": 3.8, "lifetime_ps": 20, "percent_of_heat": 2.4}, {"branch": 3, "at": "q = (0, 0, 1/5)", "equivalent_wavevectors": 2, "frequency_cm-1": 38, "speed_km_per_s": 7.2, "lifetime_ps": 36, "percent_of_heat": 2.4}, {"branch": 2, "at": "q = (1/15, 0, 0)", "equivalent_wavevectors": 6, "frequency_cm-1": 30, "speed_km_per_s": 4.1, "lifetime_ps": 16, "percent_of_heat": 1.4}, {"branch": 1, "at": "q = (1/15, 0, 2/5)", "equivalent_wavevectors": 12, "frequency_cm-1": 50, "speed_km_per_s": 4.0, "lifetime_ps": 13, "percent_of_heat": 1.3}], "heat_capacity_weighted_anharmonic_linewidth_percent_of_frequency": 3.1, "cubic_forces_at_classical_thermal_displacements_percent_of_harmonic": 20, "four_phonon_percent_of_heat_carrying_phonons_scattering": 8, "tunnelling_percent_of_conductivity": 6}, "ground_state": {"method": "r²SCAN", "program": "dft", "energy_above_hull_meV_per_atom": 0, "magnetic_order": "none"}, "notes_on_the_results": {"notes": ["The conductivity would be 9% higher without four-phonon scattering, and 2% lower in the relaxation-time approximation.", "Our own correction for the longest sound waves, which phono3py's mesh samples poorly, gives 8% of the conductivity.", "The grains' walls are taken to scatter every phonon. The conductivity in grains includes 0.37 W/(m K) of tunnelling, which was calculated again with the walls' scattering added to the modes' widths. The values by axis within one grain include tunnelling.", "Tunnelling isn't calculated again for the mean values without four-phonon scattering and with one isotope of each element, but is held at 0.37 W/(m K).", "By the fitted force constants, the lowest optical mode at Γ is 99 cm⁻¹, moving the atoms mostly perpendicular to c, with 77% of its kinetic energy on Sc and 23% on O; and the lowest mode of the waves that double the cell, at A, is 54 cm⁻¹, moving the atoms mostly perpendicular to c, with 47% of its kinetic energy on Sc, 37% on Se and 16% on O. A mode can be low because its atoms are heavy, so these shares needn't show which atom is held most loosely.", "A separate calculation of its harmonic spectrum, by frozen waves, found no imaginary mode at its own wavevectors."]}, "run_times": {"this_property": ["Drawing of randomly displaced supercells: 1 s on 4 vCPUs (AMD EPYC).", "r²SCAN single point, 58 runs: from 10 s (40 atoms, 18 k-points) to 25 s (50 atoms, 24 k-points) on 16 vCPUs (AMD EPYC), summing to 13 min.", "r²SCAN single point, 14 runs (30 atoms): from 21 s (18 k-points) to 31 s (20 k-points) on 4 vCPUs (AMD EPYC), summing to 6.0 min.", "r²SCAN DFPT permittivity and Born charges with their ground state (10 atoms, 192 k-points, further k-points of its own for the field's response): 13 s on 16 vCPUs (AMD EPYC).", "phono3py and FourPhonon, phonon Boltzmann transport with three-phonon scattering and randomly sampled four-phonon processes, after a fit of force constants to given forces (10 atoms, 1,125 three-phonon q-points): 4.5 min on 16 vCPUs (AMD EPYC).", "Together these used 5.1 vCPU-hours."]}}